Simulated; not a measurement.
{"series": "Ir(cyclo[CCHCHCHCH])(C2H4)2* → Ir(C2H4)2* + cyclo[CCHCHCHCH]*, on the clean faces of conductors", "what_changes": "the face", "about": "These values are gathered from the members' own records, and the series may have further members that aren't given here. A pair of members is compared in the methods that have both. The methods disagree on it if two put it in opposite orders, each by more than any stated margin, and it's otherwise too close to tell if one is within that margin. Signs are counted likewise. A percentage is null where the mean size is within the margin. Agreement between methods doesn't show that they're right.", "quantities": [{"quantity": "the reaction's energy, in eV", "methods_and_checks": ["Plane-wave PAW DFT. rev-vdW-DF2 made the structures and vibrations, from starts that learned potentials proposed, and r²SCAN+rVV10, optB88-vdW and RPBE are single points on those structures. optB88-vdW is close kin to rev-vdW-DF2, so their agreement shows little, and RPBE has no dispersion, so it binds large fragments too weakly. A star marks what is adsorbed. Each fragment is alone in its cell on a clean face, where a film that grows is crowded and rough. Energies are electronic, with no zero-point energy unless they say so. Against 9 binding energies of H, O and small molecules on Ru, Rh and Ir, derived from measurements, the mean absolute error was 0.33 eV (29% of the mean size) in rev-vdW-DF2, 0.49 (43%) in r²SCAN+rVV10, 0.33 (29%) in optB88-vdW and 0.29 (25%) in RPBE. In rev-vdW-DF2, all of them were too strong. RPBE's error is mostly that of NH₃ and two alkanes, which it binds too weakly or not at all. In rev-vdW-DF2, 7 differences between them of over 0.2 eV (0.61 on average) were 25% off, and 100% had the right sign. So rev-vdW-DF2 missed our pass mark (0.2 eV and 25%, with differences under 50% off and 85% right in sign). Trends between faces are barely tested. No measured case had a halogen, a precursor or a large ligand, or was on Mo or a compound. In all 26 whole reactions that were checked against tabulated enthalpies (of metal halides, carbonyls and RuO₄), all four methods put the way from the gaseous precursor to the film too far uphill, by a mean 1.6 to 1.9 eV a molecule (47% to 57% of the mean size). Their spread doesn't show this error, and how it's shared among the steps is unknown."], "members": [{"member": "Ir(100)", "note": "Ir(cyclo[CCHCHCHCH])(C2H4)2* has a ring that lies on the slab, and holds its Ir by only one carbon, so it's well on the way to splitting. Ir(C2H4)2* is 0.21 eV higher in rev-vdW-DF2 in the lowest pose found with no bond past the usual limit.", "rev-vdW-DF2": -0.08, "r²SCAN+rVV10": -0.13, "optB88-vdW": -0.12, "RPBE": -0.23}, {"member": "Ir(111)", "note": "Ir(cyclo[CCHCHCHCH])(C2H4)2* has a ring that lies on the slab, and holds its Ir by only one carbon, so it's well on the way to splitting.", "rev-vdW-DF2": 0.58, "r²SCAN+rVV10": 0.5, "optB88-vdW": 0.6, "RPBE": 0.51}, {"member": "Ir(211)", "note": "Ir(cyclo[CCHCHCHCH])(C2H4)2* has a ring that lies on the slab, and holds its Ir by only one carbon, so it's well on the way to splitting.", "rev-vdW-DF2": 0.03, "r²SCAN+rVV10": -0.1, "optB88-vdW": 0.09, "RPBE": 0.18}, {"member": "IrAl(110)", "note": "Ir(cyclo[CCHCHCHCH])(C2H4)2* has a ring that lies on the slab, and holds its Ir by only one carbon, so it's well on the way to splitting.", "rev-vdW-DF2": 0.42, "r²SCAN+rVV10": 0.56, "optB88-vdW": 0.23, "RPBE": -0.02}, {"member": "IrSi(011)", "note": "Ir(cyclo[CCHCHCHCH])(C2H4)2* has a ring that lies on the slab, and holds its Ir by only one carbon, so it's well on the way to splitting.", "rev-vdW-DF2": -0.15, "r²SCAN+rVV10": -0.34, "optB88-vdW": -0.04, "RPBE": -0.44}], "agreement": {"margin": 0.05, "all methods but RPBE": {"on_each_member's_sign": {"agree": 3, "disagree": 1, "too_close_to_tell": 1}, "on_each_pair's_order": {"agree": 7, "disagree": 2, "too_close_to_tell": 1}}, "all methods": {"on_each_member's_sign": {"agree": 2, "disagree": 1, "too_close_to_tell": 2}, "on_each_pair's_order": {"agree": 6, "disagree": 3, "too_close_to_tell": 1}}, "r²SCAN+rVV10 against rev-vdW-DF2": {"on_each_member's_sign": {"agree": 4, "disagree": 0, "too_close_to_tell": 1}, "on_each_pair's_order": {"agree": 8, "disagree": 1, "too_close_to_tell": 1}, "mean_difference": -0.062, "mean_absolute_difference_as_percent_of_the_mean_size": 46.8, "mean_absolute_difference_in_changes_between_members_as_percent_of_their_mean_size": 37.8}, "optB88-vdW against rev-vdW-DF2": {"on_each_member's_sign": {"agree": 3, "disagree": 0, "too_close_to_tell": 2}, "on_each_pair's_order": {"agree": 9, "disagree": 1}, "mean_difference": -0.008, "mean_absolute_difference_as_percent_of_the_mean_size": 33.3, "mean_absolute_difference_in_changes_between_members_as_percent_of_their_mean_size": 35.7}, "RPBE against rev-vdW-DF2": {"on_each_member's_sign": {"agree": 3, "disagree": 0, "too_close_to_tell": 2}, "on_each_pair's_order": {"agree": 9, "disagree": 1}, "mean_difference": -0.16, "mean_absolute_difference_as_percent_of_the_mean_size": 87.3, "mean_absolute_difference_in_changes_between_members_as_percent_of_their_mean_size": 71.4}}}, {"quantity": "the barrier, as the rise from the reactants to the highest of them, the top and the products, in eV", "methods_and_checks": ["Plane-wave PAW DFT. rev-vdW-DF2 made the structures and vibrations, from starts that learned potentials proposed, and r²SCAN+rVV10, optB88-vdW and RPBE are single points on those structures. optB88-vdW is close kin to rev-vdW-DF2, so their agreement shows little, and RPBE has no dispersion, so it binds large fragments too weakly. A star marks what is adsorbed. Each fragment is alone in its cell on a clean face, where a film that grows is crowded and rough. Energies are electronic, with no zero-point energy unless they say so. Against 15 barriers of small molecules on Ru, Rh, Ir and NiAl, derived from measurements (three are those of functionals that match molecular beams, one of them RPBE), the mean absolute error was 0.41 eV (46% of the mean size) in rev-vdW-DF2, 0.50 (55%) in r²SCAN+rVV10, 0.35 (39%) in optB88-vdW and 0.16 (18%) in RPBE. On average rev-vdW-DF2 put the 7 from the gas 0.56 eV (77%) too low, the 5 splittings on the surface 0.29 eV (31%) too low and the 3 recombinations 0.28 eV (22%) too high. In rev-vdW-DF2, 29 differences between them of over 0.2 eV (0.87 on average) were 58% off, and 86% had the right sign. So rev-vdW-DF2 missed our pass mark (0.2 eV and 25%, with differences under 50% off and 85% right in sign). RPBE met it. Trends between faces are barely tested. No measured case had a halogen, a precursor or a large ligand, or was on Mo or a silicide. In all 26 whole reactions that were checked against tabulated enthalpies (of metal halides, carbonyls and RuO₄), all four methods put the way from the gaseous precursor to the film too far uphill, by a mean 1.6 to 1.9 eV a molecule (47% to 57% of the mean size). Their spread doesn't show this error, and how it's shared among the steps is unknown."], "members": [{"member": "Ir(100)", "note": "Ir(cyclo[CCHCHCHCH])(C2H4)2* has a ring that lies on the slab, and holds its Ir by only one carbon, so it's well on the way to splitting. Ir(C2H4)2* is 0.21 eV higher in rev-vdW-DF2 in the lowest pose found with no bond past the usual limit.", "rev-vdW-DF2": 0.49, "r²SCAN+rVV10": 0.49, "optB88-vdW": 0.48, "RPBE": 0.47}, {"member": "Ir(111)", "note": "The saddle's mode hardly changes the reacting Ir–C distance, so it's mainly another motion, such as a turn, a slide or an approach to the slab. Ir(cyclo[CCHCHCHCH])(C2H4)2* has a ring that lies on the slab, and holds its Ir by only one carbon, so it's well on the way to splitting. On a rigid slab the saddle has no imaginary mode, so its lowest one is left out of the rates.", "rev-vdW-DF2": 0.83, "r²SCAN+rVV10": 0.88, "optB88-vdW": 0.73, "RPBE": 0.69}, {"member": "Ir(211)", "note": "Ir(cyclo[CCHCHCHCH])(C2H4)2* has a ring that lies on the slab, and holds its Ir by only one carbon, so it's well on the way to splitting. ", "rev-vdW-DF2": 0.65, "r²SCAN+rVV10": 0.68, "optB88-vdW": 0.66, "RPBE": 0.7}, {"member": "IrAl(110)", "note": "Ir(cyclo[CCHCHCHCH])(C2H4)2* has a ring that lies on the slab, and holds its Ir by only one carbon, so it's well on the way to splitting.", "rev-vdW-DF2": 0.79, "r²SCAN+rVV10": 1.03, "optB88-vdW": 0.6, "RPBE": 0.53}, {"member": "IrSi(011)", "note": "Ir(cyclo[CCHCHCHCH])(C2H4)2* has a ring that lies on the slab, and holds its Ir by only one carbon, so it's well on the way to splitting.", "r²SCAN+rVV10": 0.92, "RPBE": 0.7}]}]}